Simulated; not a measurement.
{"series": "Cl atoms through sheets with a divacancy", "what_changes": "the sheet", "about": "These values are gathered from the members' own records, and the series may have further members that aren't given here. A pair of members is compared in the methods that have both. The methods disagree on it if two put it in opposite orders, each by more than any stated margin, and it's otherwise too close to tell if one is within that margin. Signs are counted likewise. A percentage is null where the mean size is within the margin. Agreement between methods doesn't show that they're right.", "quantities": [{"quantity": "the barrier for one neutral atom to pass through, from where it lands on the upper face (0 where it falls into the opening; a low one can hide a deep trap, as it leaves out the energy to get away), in eV", "methods_and_checks": ["Plane-wave PAW DFT in VASP 6.6.1, on a neutral, free-standing sheet. r²SCAN+rVV10 (in TaS₂ and NbS₂, rev-vdW-DF2) relaxed the minima and paths, which the learned potential PET-MAD-S 1.6 proposed, and the other functionals are single points at its structures. Energies are static, with no zero-point terms. This kind missed its only measured barrier: r²SCAN+rVV10 gives 4.2 eV for H through flat graphene, four times the 1.0 eV that one lab infers for it (Sun et al., arXiv:1912.09220), perhaps of another process. H's binding to graphene is within 3% of a value inferred from its lifetime on graphite, and Si's bond in graphene's vacancy within 4% of its imaged length. Six of seven observed sites or moments are right. The exception is H on h-BN, which is seen on B in a thin film, and here rests unbonded. Nothing is checked for the chalcogenides, or for a barrier at a defect. The search can miss a lower path or minimum. Two random cases that were searched again, harder and from another seed, gave the same within 1 meV, which is too few to say how often. The cell's size is still untested for atoms. The other functionals are at the main one's lattice constant, so part of their spread is strain. In graphene and h-BN, RPBE gains about 0.8 eV for each Å by which the sheet's bonds lengthen in all, which can be most of a low barrier, and rev-vdW-DF2 a third of that. "], "members": [{"member": "graphene", "r²SCAN+rVV10": 1.43, "HSE06+D3(BJ)": 1.28, "rev-vdW-DF2": 1.88, "RPBE+D3(0)": 2.35}, {"member": "monolayer h-BN", "note": "In r²SCAN+rVV10 the top lies 3.7 eV under the free atom, so the barrier and any rate are only those of moving between two bound sites, and not of getting free. In r²SCAN+rVV10 the opening holds the atom 3.9 eV more tightly than the perfect sheet's face does, so getting away costs more than passing. At the top the sheet's bonds are 0.27 Å shorter in all than at the landing. By a fit across our cases, that alone raises RPBE+D3(0)'s value by about 0.2 eV, as the sheet isn't at its own lattice constant, so the spread here isn't that of the fully relaxed methods.", "r²SCAN+rVV10": 0.8, "HSE06+D3(BJ)": 0.74, "rev-vdW-DF2": 0.82, "RPBE+D3(0)": 1.01}], "agreement": {"margin": 0.1, "all methods": {"on_each_member's_sign": {"agree": 2, "disagree": 0}, "on_each_pair's_order": {"agree": 1, "disagree": 0}}, "HSE06+D3(BJ) against r²SCAN+rVV10": {"on_each_member's_sign": {"agree": 2, "disagree": 0}, "on_each_pair's_order": {"agree": 1, "disagree": 0}, "mean_difference": -0.105, "mean_absolute_difference_as_percent_of_the_mean_size": 9.4, "mean_absolute_difference_in_changes_between_members_as_percent_of_their_mean_size": 14.3}, "rev-vdW-DF2 against r²SCAN+rVV10": {"on_each_member's_sign": {"agree": 2, "disagree": 0}, "on_each_pair's_order": {"agree": 1, "disagree": 0}, "mean_difference": 0.235, "mean_absolute_difference_as_percent_of_the_mean_size": 21.1, "mean_absolute_difference_in_changes_between_members_as_percent_of_their_mean_size": 68.3}, "RPBE+D3(0) against r²SCAN+rVV10": {"on_each_member's_sign": {"agree": 2, "disagree": 0}, "on_each_pair's_order": {"agree": 1, "disagree": 0}, "mean_difference": 0.565, "mean_absolute_difference_as_percent_of_the_mean_size": 50.7, "mean_absolute_difference_in_changes_between_members_as_percent_of_their_mean_size": 112.7}}}, {"quantity": "the atom's binding energy in the deepest minimum that was found at the opening with the sheet's atoms in their places, from the free atom (positive where it binds), in eV", "methods_and_checks": ["Plane-wave PAW DFT in VASP 6.6.1, on a neutral, free-standing sheet. r²SCAN+rVV10 (in TaS₂ and NbS₂, rev-vdW-DF2) relaxed the minima and paths, which the learned potential PET-MAD-S 1.6 proposed, and the other functionals are single points at its structures. Energies are static, with no zero-point terms. This kind missed its only measured barrier: r²SCAN+rVV10 gives 4.2 eV for H through flat graphene, four times the 1.0 eV that one lab infers for it (Sun et al., arXiv:1912.09220), perhaps of another process. H's binding to graphene is within 3% of a value inferred from its lifetime on graphite, and Si's bond in graphene's vacancy within 4% of its imaged length. Six of seven observed sites or moments are right. The exception is H on h-BN, which is seen on B in a thin film, and here rests unbonded. Nothing is checked for the chalcogenides, or for a barrier at a defect. The search can miss a lower path or minimum. Two random cases that were searched again, harder and from another seed, gave the same within 1 meV, which is too few to say how often. The cell's size is still untested for atoms. The other functionals are at the main one's lattice constant, so part of their spread is strain. In graphene and h-BN, RPBE gains about 0.8 eV for each Å by which the sheet's bonds lengthen in all, which can be most of a low barrier, and rev-vdW-DF2 a third of that. "], "members": [{"member": "graphene", "r²SCAN+rVV10": 1.4, "HSE06+D3(BJ)": 1.33, "rev-vdW-DF2": 1.54, "RPBE+D3(0)": 1.32}, {"member": "monolayer h-BN", "r²SCAN+rVV10": 4.53, "HSE06+D3(BJ)": 4.5, "rev-vdW-DF2": 4.08, "RPBE+D3(0)": 3.76}], "agreement": {"margin": 0.1, "all methods": {"on_each_member's_sign": {"agree": 2, "disagree": 0}, "on_each_pair's_order": {"agree": 1, "disagree": 0}}, "HSE06+D3(BJ) against r²SCAN+rVV10": {"on_each_member's_sign": {"agree": 2, "disagree": 0}, "on_each_pair's_order": {"agree": 1, "disagree": 0}, "mean_difference": -0.05, "mean_absolute_difference_as_percent_of_the_mean_size": 1.7, "mean_absolute_difference_in_changes_between_members_as_percent_of_their_mean_size": 1.3}, "rev-vdW-DF2 against r²SCAN+rVV10": {"on_each_member's_sign": {"agree": 2, "disagree": 0}, "on_each_pair's_order": {"agree": 1, "disagree": 0}, "mean_difference": -0.155, "mean_absolute_difference_as_percent_of_the_mean_size": 9.9, "mean_absolute_difference_in_changes_between_members_as_percent_of_their_mean_size": 18.8}, "RPBE+D3(0) against r²SCAN+rVV10": {"on_each_member's_sign": {"agree": 2, "disagree": 0}, "on_each_pair's_order": {"agree": 1, "disagree": 0}, "mean_difference": -0.425, "mean_absolute_difference_as_percent_of_the_mean_size": 14.3, "mean_absolute_difference_in_changes_between_members_as_percent_of_their_mean_size": 22.0}}}]}